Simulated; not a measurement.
{"formula": "NiRh8", "space_group": "I4/mmm", "property": "magnetic moments under pressure", "method": {"name": "r²SCAN, from cells of slightly less and more volume with the shape and atoms relaxed, at 0 K", "program": "dft", "known_error": "In our tests of r²SCAN on three strongly magnetic metals, the net moment's fall with pressure was within 12% of the measured one in two of them, but three times too small in YFe₂, and in 29 crystals whose d ln m/d ln V was 1 or more, another meta-GGA found no magnetic order in half, and typically differed by a factor of two in the rest."}, "notes": ["The remaining notes are on the crystal's structure and ground state.", "r²SCAN can give a metal moments that are too large, or that the real one lacks, and can choose the wrong order."], "structure": {"cell": {"a": 8.001, "c": 3.772}, "sites": [["Ni", "2a", 0, 0, 0], ["Rh", "8h", 0.3342, 0.3342, 0], ["Rh", "8i", 0.3327, 0, 0]], "relaxed_in": "r²SCAN", "starting_structure": "a calculated one from the Alexandria database"}, "values": {"log_moment_slope_with_log_volume": 5.45, "hydrostatic_bulk_modulus_GPa": 271}, "ground_state": {"method": "r²SCAN", "program": "dft", "energy_above_hull_meV_per_atom": 32, "magnetic_order": "antiferromagnetic"}, "notes_on_the_results": {"notes": ["With 2% less and more volume (steps of 0.02 in ln V), and the shape and atoms relaxed, in the same magnetic order, the pressure changes by +5.69 and −5.14 GPa, which is a bulk modulus of 271 GPa. Each 1% of volume changes a by 0.34% and c by 0.32%.", "The integral of the spin density's size, which is 0.18 μB per atom, changes by −11.04% when squeezed and by +10.77% when stretched, so d ln m/d ln V is 5.45."]}, "run_times": {"this_property": ["r²SCAN relaxation in a fixed cell, 5 runs (18 atoms, 324 k-points, spin-polarised): from 21 s (1 step) to 31 s (3 steps) on 16 vCPUs (AMD EPYC), summing to 2.1 min."]}}